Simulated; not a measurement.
{"formula": "Ba2FeUO6", "space_group": "Fm-3m", "property": "magnetic ordering temperature, exchange couplings and magnons", "method": {"name": "r²SCAN+U (U = 2.5 eV on Fe and 1 eV on uranium) fit to collinear orders' energies, with a classical Monte Carlo", "program": "The DFT code and UppASD 6.0.2", "known_error": "On oxides and fluorides with a U it was mostly too low, and came within a quarter of the measured ordering temperature for 7 of 9 in our first test but only 1 of 11 in a second, where it gave 0.1 to 2 times the measured one, and it was far too high for a ferromagnetic iodide."}, "notes": ["The couplings are from the energies of collinear orders, with the relaxed crystal held. 11 runs were made, in cells of up to 20 atoms. The k-meshes have 32 to 64 points.", "The Curie–Weiss temperature is much rougher than an ordering temperature, and can have the wrong sign where couplings compete.", "With a U the couplings and magnons may still be too strong. Classical spins order too low, which can hide that in the temperature.", "The remaining notes are on the crystal's structure and ground state.", "The ground state's moments on uranium are the spins alone, without the orbital moments that spin–orbit coupling brings. The real moments on uranium, and their order, may be quite different, or they may vanish.", "In our tests on oxides, the gap in r²SCAN with a U missed measured ones by 0.5 eV on average, and was about as often too wide as too narrow.", "With spin–orbit coupling a gap in r²SCAN+U is usually too narrow, so it needn't be nearer the real one than the gap without.", "r²SCAN+U can choose the wrong magnetic order, or give one to a crystal that really has none."], "structure": {"cell": {"a": 8.382}, "sites": [["Ba", "8c", 0.25, 0.25, 0.25], ["Fe", "4a", 0, 0, 0], ["U", "4b", 0.5, 0.5, 0.5], ["O", "24e", 0.2438, 0, 0]], "relaxed_in": "r²SCAN+U (U = 2.5 eV on Fe and 1 eV on uranium)", "starting_structure": "a measured one from the Crystallography Open Database"}, "values": {"curie_temperature_K": null}, "ground_state": {"method": "r²SCAN+U", "program": "dft", "energy_above_hull_meV_per_atom": 0, "magnetic_order": "ferromagnetic"}, "notes_on_the_results": {"notes": ["Because of the f moments of U, none of the figures below is given as a value.", "They are fitted to E = −Σ J e·e over pairs of unit vectors, so a positive J favours parallel spins. There are 6 couplings, out to 8.4 Å, which take in those of longer bonds. The fit misses the energies by 0.02 meV per spin, where those energies span 65 meV per spin. The spins are Fe 5.0 and U 1.0 μB, by the orders' net moments. Spin–orbit coupling is left out, and the functional describes the f moments of U badly, so what follows may be far from the truth.", "The chief couplings in meV, each with the first atom's number of such neighbours: Fe–U +10.8 (6 at 4.19 Å), +0.02 (8 at 7.26 Å); Fe–Fe −0.39 (12 at 5.93 Å), +0.40 (6 at 8.38 Å); U–U −0.10 (12 at 5.93 Å), −0.05 (6 at 8.38 Å).", "All of one atom's couplings add up to: Fe +62.9, U +63.7 meV.", "In the model this order is stable against every small turn, so no spiral, canting or other order lies lower.", "In a classical Monte Carlo (UppASD) it orders at 177 K, against 245 K in mean field. The Curie–Weiss temperature is +88 K.", "Magnons, by UppASD's linear spin-wave theory without anisotropy: their band is 156 meV wide, and the stiffness D of ħω = Dq² is 124 meV Å². That is an exchange stiffness A of 2.0 pJ/m.", "With the same couplings, quantum spins that all had one S would have mean-field and Curie–Weiss temperatures (S + 1)/S times as large as these classical ones. But the model's moments differ in size, and if the real spins do too, no such factor holds."]}, "run_times": {"this_property": ["r²SCAN+U single point, 11 runs (spin-polarised): from 9 s (10 atoms, 4×4×4 k-mesh) to 35 s (20 atoms, 32 k-points) on 4 vCPUs (AMD EPYC), summing to 4.7 min.", "UppASD, classical Heisenberg Monte Carlo temperature scan with the model's ground state and spin waves (2 spins and 32 couplings per cell, supercells of some thousands of spins): 19 s on 16 vCPUs (Intel Xeon).", "Together these used 24 vCPU-minutes."]}}